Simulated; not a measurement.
{"formula": "Mg3Cd", "space_group": "P6_3/mmc", "property": "relaxed structure and ground state", "method": {"name": "vdW-DF2", "program": "VASP 6.6.1", "in_general": "The crystal is relaxed with density functional theory in VASP, a plane-wave PAW code, using vdW-DF2, a nonlocal van der Waals functional, with spin. DFT starts from a learned potential's guess (PET-MAD or PET-OMat) where that lies near the starting structure, and from the starting structure too where the guess goes far. A few collinear magnetic orders are tried wherever a moment survives, and the relaxation keeps the starting symmetry unless such an order lowers it. All this is at 0 K, for perfectly ordered crystals, without zero-point energy, spin–orbit coupling or a Hubbard U. VASP gives the energies, forces and stresses, and our own optimiser moves the atoms and the cell, with the stress corrected for the finite cutoff."}, "values": {"volume_Å3_per_atom": 22.95, "density_g_per_cm3": 3.35, "formation_energy_eV_per_atom": -0.047, "band_gap_eV": 0.0, "magnetic_order": "none"}, "structure": {"cell": {"a": 6.395, "c": 5.183}, "sites": [["Mg", "6h", 0.8338, 0.6676, 0.25], ["Cd", "2c", "1/3", "2/3", 0.25]], "relaxed_in": "vdW-DF2", "starting_structure": "a calculated one from the Materials Project", "before_relaxation": {"space_group": "P6_3/mmc", "cell": {"a": 6.3, "c": 4.947}, "sites": [["Mg", "6h", 0.8325, 0.665, 0.25], ["Cd", "2c", "1/3", "2/3", 0.25]]}}, "notes_on_the_results": {"notes": ["Relaxed Mg₃Cd: space group P6_3/mmc, 8 atoms in the primitive cell, 22.95 Å³ per atom, 3.35 g/cm³", "Neighbours: Mg has 8 Mg (4 at 3.18, 2 at 3.19 and 2 at 3.21 Å) and 4 Cd (2 at 3.18 and 2 at 3.20 Å) [anticuboctahedron]. Cd has 12 Mg (6 at 3.18 and 6 at 3.20 Å) [anticuboctahedron].", "Formation energy: −0.047 eV per atom, from hcp Mg (space group P6_3/mmc) and hcp Cd (space group P6_3/mmc).", "Magnetism: no moments survive from a start with parallel spins.", "Band gap (vdW-DF2): none, so it is a metal. The density of states at the Fermi level, averaged over about 0.1 eV, is 0.38 per eV per atom."]}, "run_times": {"this_calculation": ["VASP, vdW-DF2 single point, 2 runs (8 atoms): 39 s (36 k-points, spin-polarised, light settings) and 83 s (392 k-points) on 16 vCPUs (AMD EPYC).", "The learned potential PET-OMat, finite-difference Hessian to precondition DFT's relaxation, 2 runs (8 atoms): 8 s each on 4 vCPUs (AMD EPYC).", "VASP, vdW-DF2 relaxation, 2 runs (8 atoms): 2.4 min (392 k-points, 3 steps) and 2.8 min (150 k-points, 7 steps) on 16 vCPUs (AMD EPYC).", "VASP, vdW-DF2 single point with band energies (8 atoms, 288 k-points, bands at 84 k-points): 2.0 min on 16 vCPUs (Intel Xeon).", "Together these used 2.5 vCPU-hours."]}}